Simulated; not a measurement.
{"formula": "CuC5N2H5I", "space_group": "P-1", "property": "surface energy and band edges", "of": {"face": "(1 2 1)", "termination": "I, with H at 0.91 Å and 2 H at 1.83 Å beneath it as cut"}, "method": {"name": "r²SCAN+rVV10 on a slab, with HSE06 for the band edges that are marked so", "program": "dft", "known_error": "In our tests on ten faces, ionisation energies were on average 0.4 eV off in HSE06 and 0.8 in r²SCAN, and up to 1.1 and 1.7 too low (MgO), and seven faces' affinities 0.3 and 0.4 eV off on average, and up to 0.9 and 1.2; the surface energy is untested."}, "notes": ["The band edges are the crystal's own, and leave out the face's states in the gap.", "Layers, chains or molecules can stay where the learned potential left them, with forces under the limit, so the outer atoms' moves are unsure.", "The cut isn't flat, but goes round some atoms.", "The cut breaks 1.8 Cu–I (2.78 Å) bonds per nm², for the two new faces together.", "The slab is bare and stoichiometric. A learned potential (PET-OMat) chose its cut and starting positions, from which r²SCAN+rVV10 relaxed it, with its middle held. A reconstruction may have been missed.", "The values leave out spin–orbit coupling.", "The remaining notes are on the crystal's structure and ground state.", "r²SCAN binds monovalent Cu in halides too weakly against divalent Cu and the metal, by 0.3 to 0.5 eV for each Cu atom in our tests against measurement. So it makes the real CuCl, CuBr and CuI unstable, and halides with less Cu too stable.", "r²SCAN+rVV10 puts Cu's and Ag's filled d levels too high, so such a compound's gap is typically 0.6 to 1.1 eV too narrow, and can close."], "caution": "Some of these results are doubtful; see the notes after them.", "structure": {"cell": {"a": 4.14, "b": 7.679, "c": 10.501, "alpha": 88.56, "beta": 87.9, "gamma": 79.14}, "sites": [["Cu", "2i", 0.1881, 0.3786, 0.0613], ["C", "2i", 0.1332, 0.5621, 0.6574], ["C", "2i", 0.133, 0.2782, 0.3353], ["C", "2i", 0.3871, 0.0118, 0.6752], ["C", "2i", 0.455, 0.0465, 0.4393], ["C", "2i", 0.4823, 0.912, 0.783], ["N", "2i", 0.2139, 0.19, 0.4434], ["N", "2i", 0.2814, 0.2345, 0.2202], ["H", "2i", 0.0286, 0.4452, 0.6376], ["H", "2i", 0.1956, 0.1287, 0.6798], ["H", "2i", 0.2609, 0.5363, 0.7469], ["H", "2i", 0.3054, 0.5787, 0.579], ["H", "2i", 0.3652, 0.9472, 0.8752], ["I", "2i", 0.2355, 0.7144, 0.0854]], "relaxed_in": "r²SCAN+rVV10", "starting_structure": "a measured one from the Crystallography Open Database", "slab": {"atoms": 168, "thickness_A": 17.8, "surface_cell": {"a": 10.18, "b": 11.15, "gamma": 76.2}}}, "values": {"surface_energy_J_per_m2": 0.17, "ionisation_energy_eV": 5.05, "electron_affinity_eV": 4.31, "ionisation_energy_hse06_eV": 5.74, "electron_affinity_hse06_eV": 4.13, "gap_at_face_eV": 0.63, "filled_surface_states_above_valence_top_eV": 0.11, "tensile_surface_stress_averaged_over_directions_N_per_m": 0.0, "outer_atoms_move_out_from_slab_middle_A": {"I": -0.05}}, "ground_state": {"method": "r²SCAN+rVV10", "program": "dft", "energy_above_hull_meV_per_atom": 195, "magnetic_order": "none"}, "notes_on_the_results": {"notes": ["Relaxing moves H atoms by up to 1.0 Å, so the values are of a face that has rearranged, and may no longer end as it was cut.", "Another cut of this face gives 0.17 J/m²."]}, "run_times": {"this_property": ["The learned potential PET-OMat, first guess at the structure, which DFT may not use (28 atoms): 12 s on 4 vCPUs (AMD EPYC).", "The learned potential PET-OMat, screening and relaxations of candidate slabs, 4 runs: from 2.4 min (at most 128 atoms, 1 face) to 17 min (at most 128 atoms, 15 faces) on 16 vCPUs, summing to 30 min.", "r²SCAN+rVV10 relaxation in a fixed cell, 8 runs (cell with vacuum): from 58 s (84 atoms, 12 k-points, 6 steps) to 4.1 min (112 atoms, 6 k-points, 22 steps) on 16 vCPUs (Intel Xeon), summing to 18 min.", "r²SCAN+rVV10 single point, 15 runs: from 12 s (28 atoms, 108 k-points) to 1.7 min (168 atoms, 9 k-points, cell with vacuum) on 16 vCPUs (Intel Xeon), summing to 9.6 min.", "r²SCAN+rVV10 single point with band energies, 6 runs: from 7 s (28 atoms, 48 k-points, bands at 1 k-point) to 2.8 min (168 atoms, 9 k-points, bands at 14 k-points, cell with vacuum) on 16 vCPUs (Intel Xeon), summing to 8.3 min.", "HSE06 single point (28 atoms, 48 k-points): 19 s on 32 vCPUs (AMD EPYC).", "HSE06 single point, 4 runs (cell with vacuum): from 93 s (84 atoms, 4 k-points) to 3.7 min (112 atoms, 4 k-points) on 16 vCPUs (Intel Xeon), summing to 9.9 min.", "Together these used 20 vCPU-hours.", "These runs were for 4 cuts of its faces together."]}}